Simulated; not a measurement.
{"formula": "K6MgTe4", "space_group": "P6_3mc", "property": "Bader charges", "method": {"name": "r²SCAN+rVV10, with Bader's analysis of the density", "program": "our DFT code", "known_error": "In our tests on over 100 crystals, our DFT code's and VASP's mean charges of an element differed by 0.01 e in the median, and by about 0.3 e at most, in perchlorates, where our DFT code's match a calculation with all the electrons."}, "notes": ["A Bader charge is not an oxidation state: in a salt it's usually smaller, and in an alloy it also counts how the atoms share the space.", "Our own script averages the atoms' charges, and gives any maximum of the density on a bond between two like atoms of a non-metal or metalloid to those atoms.", "The values leave out spin–orbit coupling.", "The remaining notes are on the crystal's structure and ground state.", "The gap in r²SCAN+rVV10 is typically 20 to 30% too narrow, by our tests.", "With spin–orbit coupling a gap in r²SCAN+rVV10 is usually too narrow, so it needn't be nearer the real one than the gap without."], "structure": {"cell": {"a": 11.007, "c": 8.252}, "sites": [["K", "6c", 0.1485, 0.8515, 0], ["K", "6c", 0.476, 0.524, 0.3123], ["Mg", "2b", "1/3", "2/3", 0.6923], ["Te", "2b", "1/3", "2/3", 0.0343], ["Te", "6c", 0.1923, 0.8077, 0.5897]], "relaxed_in": "r²SCAN+rVV10", "starting_structure": "a calculated one from the Alexandria database"}, "values": {"mean_charges_e": {"K": 0.78, "Mg": 1.59, "Te": -1.57}, "mean_basin_volumes_Å3": {"K": 24.1, "Mg": 7.5, "Te": 64.7}}, "ground_state": {"method": "r²SCAN+rVV10", "program": "our DFT code", "energy_above_hull_meV_per_atom": 0, "magnetic_order": "none"}, "notes_on_the_results": {"notes": ["The basins leave out 5% of the cell, where the density is under 0.001 electrons per bohr³."]}, "run_times": {"this_property": ["Our DFT code, r²SCAN+rVV10 single point with Bader charges (22 atoms, 80 k-points): 38 s on 16 vCPUs (Intel Xeon)."]}}